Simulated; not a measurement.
{"formula": "BaFeN2", "space_group": "C2/c", "property": "plasma frequency and Fermi velocity", "method": {"name": "r²SCAN", "program": "The DFT code and BoltzTraP2 26.3.1", "known_error": "In our tests on 28 metals, its plasma frequencies missed the measured ones by 13% in the median and were mostly too high, most of all in the magnets Fe and FeSn, at 1.7 and 2.6 times the measured."}, "notes": ["BoltzTraP2 interpolated the bands from 637 irreducible k-points. The sums over the Fermi surface are at 300 K, without spin–orbit coupling. The plasma frequency is Drude's, unscreened. All electrons are taken to have one mean free path λ, which isn't calculated. Correlations that make electrons heavier are left out.", "These are the figures of the magnetic order that is given, and can change much with that order.", "The remaining notes are on the crystal's structure and ground state.", "r²SCAN can give a metal moments that are too large, or that the real one lacks, and can choose the wrong order."], "caution": "Some of these results are doubtful; see the notes after them.", "structure": {"cell": {"a": 6.168, "b": 9.686, "c": 4.656, "beta": 109.96}, "sites": [["Ba", "4e", 0, 0.1497, 0.25], ["Fe", "4e", 0, 0.5069, 0.25], ["N", "8f", 0.1937, 0.4127, 0.1003]], "relaxed_in": "r²SCAN", "starting_structure": "a calculated one from the Alexandria database"}, "values": {"plasma_frequency_eV": 0.89, "rms_fermi_velocity_1e5_m_per_s": 1.39, "resistivity_times_mean_free_path_1e-16_ohm_m2": 105, "lowest_plasma_frequency_eV": 0.35, "highest_plasma_frequency_eV": 1.33, "resistivity_times_mean_free_path_along_best_axis_1e-16_ohm_m2": 49.9, "resistivity_times_mean_free_path_along_worst_axis_1e-16_ohm_m2": 490}, "ground_state": {"method": "r²SCAN", "program": "dft", "energy_above_hull_meV_per_atom": 43, "magnetic_order": "antiferromagnetic"}, "notes_on_the_results": {"notes": ["The plasma frequency is 1.33 eV at 5° from c, 0.71 at 5° from the normal to the bc plane and 0.35 along b, with a root mean square of 0.89. On their own k-mesh, these sums have 0.26 states per eV and atom at the Fermi level.", "The resistivity times λ is 49.9 × 10⁻¹⁶ Ω m² at 5° from c, 155 at 5° from the normal to the bc plane and 490 along b, with a harmonic mean of 105.", "In this method it has few carriers, whose number rests on a slight overlap of the bands, so these figures are only rough.", "The remaining notes are on the crystal's structure and ground state.", "The crystal lies 43 meV per atom above another structure of this formula, one built by analogy with a form of BaMnN₂, in space group Cmce.", "Without a U, r²SCAN may turn an insulating nitride with moments into a metal: in our tests HSE06 opened a gap of over 0.3 eV in 12 of 40 such metals."]}, "run_times": {"this_property": ["r²SCAN single point with band energies, 5 runs (16 atoms, 400 k-points, spin-polarised): from 34 s (bands at 100 k-points) to 63 s (bands at 637 k-points) on 16 vCPUs (AMD EPYC), summing to 4.0 min.", "BoltzTraP2, band interpolation and Boltzmann transport, 3 runs (16 atoms, 10 bands): from 4 s (100 irreducible k-points) to 4 s (637 irreducible k-points) on 4 vCPUs (AMD EPYC), summing to 12 s.", "Together these used 65 vCPU-minutes."]}}